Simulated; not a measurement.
{"formula": "Ga2TaSbO8", "space_group": "Cmmm", "property": "band gap", "method": {"name": "HSE06, without phonons or spin–orbit coupling, but for the values that name the coupling", "program": "dft", "known_error": "In our tests on 25 oxides of early transition metals to which it gave 2 to 4 eV, HSE06 missed the measured gap, mostly an edge of absorption, by 0.4 eV on average, and was usually too wide."}, "notes": ["The change that spin–orbit coupling makes to the gap is from HSE06 made self-consistent with it.", "Coordinates of k are in the reciprocal axes of the conventional cell."], "structure": {"cell": {"a": 6.42, "b": 6.611, "c": 6.118}, "sites": [["Ga", "4k", 0, 0, 0.2489], ["Ta", "2b", 0.5, 0, 0], ["Sb", "2c", 0.5, 0, 0.5], ["O", "4g", 0.1947, 0, 0], ["O", "4h", 0.195, 0, 0.5], ["O", "8n", 0, 0.3047, 0.2494]], "relaxed_in": "r²SCAN", "starting_structure": "a calculated one from the Alexandria database"}, "values": {"band_gap_eV": 3.5, "gap_type": "indirect", "valence_top_at": "Γ", "conduction_bottom_at": "zone-boundary point k = (0, 1, 0)", "least_direct_gap_eV": 3.56, "least_direct_gap_at": "Γ", "band_gap_with_spin_orbit_eV": 3.51, "least_direct_gap_with_spin_orbit_eV": 3.57}, "ground_state": {"method": "r²SCAN", "program": "dft", "energy_above_hull_meV_per_atom": 43, "band_gap_eV": 2.35, "band_gap_with_spin_orbit_eV": 2.35, "magnetic_order": "none"}, "run_times": {"this_property": ["HSE06 single point, 2 runs (12 atoms): 10 s (32 k-points) and 12 s (64 k-points) on 16 vCPUs (AMD EPYC).", "HSE06+SOC single point (12 atoms, 32 k-points): 38 s on 16 vCPUs (AMD EPYC).", "Together these used 16 vCPU-minutes."]}}